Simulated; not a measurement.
{"material": "amorphous Si₆₃Ca₃₇ oxynitride with 40% N", "nominal_atomic_percent": {"Ca": 15.69, "N": 23.04, "O": 34.56, "Si": 26.71}, "how_its_cells_were_made": "The learned potential PET-MAD-S 1.6 cooled 6 melts of about 102 atoms (starting temperature 3800 to 4200 K) at 84 to 93 K/ps, with its pressure corrected to DFT's, to 45% of their starting temperature, and then to 300 K in a few ps. VASP, in r²SCAN+rVV10 without spin, then relaxed each glass's atoms and volume at 0 K. Springs kept the hot anions from pairing. So fast a quench leaves more disorder than a real glass has, and the composition may really crystallise or unmix.", "cell": "Number 2 of 6. One cell's values scatter about the glass's.", "atoms_in_the_cell": {"Ca": 15, "N": 22, "O": 34, "Si": 26}, "structure": {"method": "A learned potential's quench, last relaxed in r²SCAN+rVV10 by our DFT code.", "cubic_cell_side_angstrom": 10.809, "positions_angstrom": {"Ca": [[6.25, 1.94, 6.73], [2.24, 8.86, 4.98], [3.32, 2.11, 4.45], [6.8, 6.77, 1.26], [7.32, 5.03, 5.19], [1.62, 10.52, 2.28], [0.86, 0.08, 7.97], [2.42, 2.46, 0.32], [0.72, 3.61, 7.99], [2.91, 5.84, 3.23], [3.31, 5.91, 10.25], [3.69, 10.19, 10.52], [3.81, 5.1, 6.91], [9.68, 5.98, 10.11], [7.86, 3.63, 0.91]], "N": [[4.21, 7.97, 4.04], [1.15, 5.35, 5.25], [3.47, 1.34, 2.08], [9.57, 7.02, 4.36], [7.23, 0.05, 8.82], [0.16, 1.82, 1.09], [5.15, 6.13, 8.6], [7.78, 0.92, 5.25], [6.34, 0.55, 2.78], [8.5, 2.32, 2.72], [8.56, 8.96, 6.41], [4.75, 1.56, 8.94], [10.26, 6.88, 7.09], [9.47, 7.52, 1.43], [6.97, 4.21, 7.59], [5.71, 0.44, 0.39], [7.53, 2.36, 9.76], [8.99, 8.46, 9.36], [3.68, 8.32, 9.12], [7.86, 9.65, 0.49], [10.03, 0.68, 9.41], [0.85, 2.52, 5.56]], "O": [[1.03, 8.51, 8.59], [0.74, 8.55, 3.27], [3.26, 9.12, 1.68], [6.22, 8.48, 9.38], [7.37, 5.54, 10.12], [0.61, 6.09, 2.6], [2.06, 1.85, 8.22], [6.28, 2.83, 4.22], [3.2, 3.94, 8.91], [4.38, 6.73, 1.57], [6.68, 5.02, 2.76], [4.11, 4.07, 3.51], [2.61, 9.84, 6.97], [1.91, 4.52, 1.15], [8.72, 9.57, 4.03], [7.69, 6.74, 7.7], [10.62, 0.91, 3.53], [9.63, 4.54, 5.42], [9.53, 4.15, 8.85], [0.18, 3.57, 3.14], [1.08, 5.85, 9.07], [1.98, 0.25, 4.61], [1.69, 0.29, 10.43], [8.66, 2.06, 7.57], [10.57, 9.9, 0.73], [2.28, 7.18, 7.02], [5.67, 2.95, 1.62], [5.19, 8.19, 6.73], [10.41, 0.03, 5.91], [5.23, 5.86, 5.45], [5.89, 8.81, 1.93], [9.92, 4.58, 0.97], [4.05, 2.79, 6.62], [6.92, 7.56, 4.66]], "Si": [[5.61, 3.84, 3.02], [10.11, 2.06, 2.49], [5.08, 1.36, 1.78], [0.89, 6.98, 7.96], [2.6, 8.61, 7.94], [0.31, 3.9, 4.85], [8.56, 1.14, 8.95], [6.16, 1.2, 9.71], [8.4, 8.19, 4.84], [10.47, 7.44, 2.83], [6.61, 10.24, 1.51], [0.45, 4.68, 1.8], [5.33, 7.45, 5.22], [0.58, 0.98, 4.96], [3.56, 2.47, 8.18], [6.74, 5.61, 8.56], [7.39, 1.55, 3.74], [8.18, 3.42, 8.43], [9.37, 8.86, 0.44], [8.82, 10.47, 5.47], [0.12, 0.56, 10.79], [8.89, 7.86, 7.69], [10.41, 6.08, 5.54], [4.37, 8.2, 2.35], [7.52, 9.39, 9.61], [5.11, 7.79, 8.38]]}}, "density": {"method": "The volume that VASP's r²SCAN+rVV10 gave after the learned potential's quench.", "known_error": "It was 4% from the measured density (root mean square) in 45 oxide glasses and dense films.", "g_per_cm3": 2.87}, "thermal_conductivity": {"method": "Calculated by the harmonic theory of Allen and Feldman, in r²SCAN+rVV10 without spin, by our plane-wave PAW DFT code. That relaxed the cell's atoms again at its volume, to 0.003 eV/Å, and found its force constants by perturbation theory, at 500 eV and Γ. They were interpolated to 4×4×4 wavevectors, with the long-ranged forces of the Born charges. A mode's diffusivity sums its couplings to the others by the heat flux, and we gave that sum's delta function a Gaussian's standard deviation of 1.4 meV, which is four spacings of the lower half of the modes. The modes have Bose–Einstein statistics, and the structure is frozen at every temperature. Anharmonicity, the long free paths of sound waves, any electrons' heat and a film's interfaces are left out.", "known_error": "It usually reads low, and it failed its check on films. For about 55 bulk oxide glasses at room temperature, it gave a median 0.8 of the measured value, and 0.65 to 1.1 for eight in ten. About a quarter of those were measured as diffusivities, which we multiplied by our own heat capacities. For 19 oxide and nitride films the median was 0.8 too, but that range was 0.5 to 1.6, and it predicted the changes between one laboratory's films no better than assuming none. In–Zn and In–Ga–Zn oxides read 0.45 to 0.75, and no oxide of Hf or Zr could be checked. Other temperatures are nearly unchecked, and the cold values can be much lower still, as Si₃N₄'s was at 100 K.", "at_300_k_w_per_m_k": 0.928, "along_x_y_and_z_at_300_k_w_per_m_k": [0.96, 1.04, 0.785], "by_temperature_w_per_m_k": {"100 K": 0.473, "150 K": 0.657, "200 K": 0.78, "250 K": 0.865, "300 K": 0.928, "400 K": 1.01, "500 K": 1.06, "600 K": 1.09}}, "dielectric_response": {"method": "Perturbation theory in r²SCAN+rVV10 by our DFT code, on a shifted 2×2×2 mesh, with the ions' part from the harmonic modes at Γ. One soft mode can dominate that part in a cell.", "known_error": "These weren't themselves checked against measurements. In 356 oxide cells both constants were a median 2% above those of a method in VASP, whose static constant erred by about 25% against measured oxides. That one was 1.6 to 1.8 times too high for five of nine films with much La or Zr, and only 0.4 to 0.6 of the four highest measured constants, those of Nb₂O₅, SrTa₂O₆, LaLuO₃ and a bismuth borate.", "electronic_dielectric_constant": 3.19, "static_dielectric_constant": 9.45, "mean_born_charges_e": {"Ca": 2.4, "N": -2.25, "O": -1.93, "Si": 3.04}}, "run_times": ["r²SCAN+rVV10 relaxation, perturbation theory with a field and Allen–Feldman sums in our DFT code (97 atoms): 376 s on 16 vCPUs (AMD EPYC)."]}